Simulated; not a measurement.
{"formula": "ErAlGe", "space_group": "Cmcm", "property": "Seebeck coefficient against doping and temperature", "of": {"carriers": "holes"}, "method": {"name": "Boltzmann equation at a constant relaxation time, on r²SCAN's bands with spin–orbit coupling", "program": "VASP 6.6.1 and BoltzTraP2 26.3.1", "known_error": "In our tests on six undoped semimetals at 300 K, it had the wrong sign in four, and missed the measured coefficients by 9 to 177 μV/K. In later tests with our DFT code on ScAs and WSi₂, whose bands overlap by over 1 eV, it had the right signs, and missed their small coefficients by up to 7 μV/K. Our only test on a doped crystal whose bands overlap by over 0.1 eV in r²SCAN was Cu₃SbSe₄, which is really a semiconductor, and there it missed measured coefficients by up to 340 μV/K."}, "notes": ["The bands are VASP's, with its own PAW files, since our DFT code can't give spin–orbit coupling with the PAW files that we made to hold 4f in the core. So their gap without the coupling can differ from the ground state's.", "Each mass is that of one parabolic band with as many holes and the same conductivity or Seebeck coefficient. Those are of the holes alone, and count the undoped crystal's own among them.", "The values without an axis are for grains of all orientations side by side.", "While one sign of carrier conducts, the coefficient depends on how the relaxation time changes with energy, and not on its length. The second set of values has scattering in proportion to the density of states, which in doped crystals missed measurements by more, nearly always falling short, and sometimes had the wrong sign. Among undoped semimetals it had the measured sign in CoSi, NbP, NbAs, TaAs and ScAs, but on r²SCAN's bands not in Fe₂VAl.", "Doping only moves the Fermi level in the static crystal's bands, which is crude at 10²¹ per cm³. Phonon drag and polarons are left out, and whether the crystal can be so doped or so heated isn't calculated.", "The remaining notes are on the crystal's structure and ground state.", "Er is calculated as trivalent, with its 4f electrons held in the core, so their moment and levels are left out. Its PAW file is pslibrary's, regenerated with an added f projector that was set by agreement with VASP."], "caution": "Some of these results are doubtful; see the notes after them.", "structure": {"cell": {"a": 4.01, "b": 10.333, "c": 5.695}, "sites": [["Er", "4c", 0, 0.3104, 0.25], ["Al", "4a", 0, 0, 0], ["Ge", "4c", 0, 0.6071, 0.25]], "relaxed_in": "r²SCAN", "starting_structure": "a calculated one from the Materials Project"}, "values": {"net_doping_per_cm3": [1e+18, 1e+19, 1e+20, 1e+21], "seebeck_coefficient_microvolt_per_K": {"300 K": [7, 7, 7, 7], "600 K": [11, 11, 11, 11], "900 K": [14, 14, 14, 13]}, "seebeck_coefficient_with_scattering_by_density_of_states_microvolt_per_K": {"300 K": [-1, -1, -1, 4], "600 K": [0, 0, 0, 2], "900 K": [0, 0, 0, 0]}, "seebeck_coefficient_by_axis_microvolt_per_K": {"a": {"300 K": [13, 13, 13, 13], "600 K": [21, 21, 22, 21], "900 K": [26, 26, 26, 25]}, "b": {"300 K": [6, 6, 6, 3], "600 K": [11, 11, 11, 7], "900 K": [15, 15, 15, 11]}, "c": {"300 K": [0, 0, 0, 0], "600 K": [-1, -1, -1, -1], "900 K": [-3, -3, -3, -2]}}, "conductivity_over_relaxation_time_1e18_per_ohm_m_s": {"300 K": [360, 360, 360, 390], "600 K": [360, 360, 360, 380], "900 K": [360, 360, 360, 380]}, "conductivity_over_relaxation_time_by_axis_1e18_per_ohm_m_s": {"a": {"300 K": [470, 470, 480, 540], "600 K": [480, 480, 480, 540], "900 K": [480, 480, 490, 530]}, "b": {"300 K": [240, 240, 240, 250], "600 K": [240, 240, 240, 250], "900 K": [230, 230, 240, 240]}, "c": {"300 K": [370, 370, 370, 370], "600 K": [370, 370, 370, 370], "900 K": [370, 370, 370, 370]}}, "undoped_seebeck_coefficient_microvolt_per_K": {"300 K": 7, "600 K": 11, "900 K": 14}, "undoped_seebeck_coefficient_with_scattering_by_density_of_states_microvolt_per_K": {"300 K": -1, "600 K": 0, "900 K": 0}, "undoped_seebeck_coefficient_by_axis_microvolt_per_K": {"a": {"300 K": 13, "600 K": 21, "900 K": 26}, "b": {"300 K": 6, "600 K": 11, "900 K": 15}, "c": {"300 K": 0, "600 K": -1, "900 K": -3}}, "undoped_conductivity_over_relaxation_time_1e18_per_ohm_m_s": {"300 K": 360, "600 K": 360, "900 K": 360}, "undoped_conductivity_over_relaxation_time_by_axis_1e18_per_ohm_m_s": {"a": {"300 K": 470, "600 K": 480, "900 K": 480}, "b": {"300 K": 240, "600 K": 240, "900 K": 230}, "c": {"300 K": 370, "600 K": 370, "900 K": 370}}, "undoped_carriers_of_each_sign_per_cm3": {"300 K": 3e+21, "600 K": 3.1e+21, "900 K": 3.1e+21}, "fermi_level_below_the_valence_band_top_eV": {"300 K": [1.12, 1.12, 1.13, 1.2], "600 K": [1.12, 1.12, 1.13, 1.19], "900 K": [1.12, 1.12, 1.12, 1.19]}, "conductivity_mass_in_electron_masses": {"300 K": [0.49, 0.49, 0.49, 0.49], "600 K": [0.49, 0.49, 0.49, 0.5], "900 K": [0.5, 0.5, 0.5, 0.51]}, "seebeck_mass_in_electron_masses": {"300 K": [1.3, 1.3, 1.3, 1.3], "600 K": [1.2, 1.2, 1.2, 1.2], "900 K": [1.1, 1.1, 1.1, 1.1]}, "highest_power_factor_over_relaxation_time_1e10_W_per_m_K2_s": {"300 K": 1.9, "600 K": 4.9, "900 K": 7.0}, "doping_at_that_power_factor_per_cm3": {"300 K": 3e+20, "600 K": 4e+20, "900 K": 3e+20}, "seebeck_coefficient_at_that_power_factor_microvolt_per_K": {"300 K": 7, "600 K": 12, "900 K": 14}, "overlap_of_these_bands_eV": 1.88}, "ground_state": {"method": "r²SCAN", "program": "our DFT code", "energy_above_hull_meV_per_atom": 0, "magnetic_order_without_4f_moments": "none"}, "notes_on_the_results": {"notes": ["The undoped crystal's own electrons and holes change the coefficient by 10 μV/K or more up to 10²¹ per cm³ at 300 K, up to 10²¹ at 600 K and up to 10²¹ at 900 K, and the second set's often at heavier doping and lower temperature too. Those values hang on the overlap, and on giving electrons and holes the same relaxation time. r²SCAN can close a real gap.", "The bands have an overlap of 1.88 eV, against an overlap of 1.82 eV without spin–orbit coupling. A narrow gap or an overlap can change much with the method, and these results with it. The 4f electrons of Er are held in the core. That leaves out their moments, which would scatter the carriers, and their levels, which may lie in the gap and trap them.", "Within 0.3 eV of their top, the valence bands have maxima at a point near k = (0, 0.79, 0.15) (4 valleys). Here k is in the reciprocal axes of the conventional cell. Valleys with a barrier of under 15 meV between them count as one.", "BoltzTraP2 interpolated the bands from 846 k-points that symmetry leaves distinct, and misses further points in and around the overlap by about 10 meV.", "If the real crystal has a gap, even HSE06 may leave it too narrow or closed, since the structure was relaxed without one, which can move the bonds that set it.", "The undoped values hang on the overlap, and the coefficient above all on the assumption that electrons and holes have the same relaxation time. At 300 K the two sets disagree even in its sign, so the bands alone don't settle it.", "The highest power factor is sought among the dopings of 10¹⁷ to 10²¹ per cm³ that give the coefficient the carriers' own sign, and leave the Fermi level within 0.5 eV of the overlap. At 300, 600 and 900 K its coefficient is under 100 μV/K in size, so the carriers' own conduction of heat would leave a poor thermoelectric."]}, "run_times": {"this_property": ["VASP, r²SCAN single point, 2 runs (6 atoms): 28 s (48 k-points, light settings) and 3.5 min (384 k-points) on 4 vCPUs (AMD EPYC).", "VASP, r²SCAN single point with band energies (6 atoms, 384 k-points, bands at 190 k-points): 2.2 min on 16 vCPUs (AMD EPYC).", "VASP, r²SCAN+SOC single point with band energies, 4 runs (6 atoms, 400 k-points): from 15 min (bands at 70 k-points) to 31 min (bands at 288 k-points) on 16 vCPUs, summing to 96 min.", "BoltzTraP2, band interpolation and Boltzmann transport (6 atoms, 18 bands, 846 irreducible k-points): 49 s on 4 vCPUs (AMD EPYC).", "BoltzTraP2, band interpolation and search for valleys (6 atoms, 18 bands, 846 irreducible k-points): 34 s on 4 vCPUs (AMD EPYC).", "Together these used 27 vCPU-hours."]}}